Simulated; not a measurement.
{"formula": "Na5AgF6", "space_group": "C2/m", "property": "refractive index and optical absorption", "method": {"name": "r²SCAN by independent particles, moved to HSE06's gap, without excitons, local fields, phonons or spin–orbit coupling", "program": "dft", "known_error": "In our tests on 54 crystals with direct gaps over 1.2 eV, it missed the refractive index measured below the gap by 3% on average, while Abbe numbers were about a quarter too high, and absorption near the edge was often only half the measured."}, "notes": ["The onsets rest on HSE06's gap, which is too narrow in such halides, and leave out excitons, which lower a real edge and so take back part of that error. In our tests on five, that gap lay from 1.5 eV under the measured edge of absorption to 0.3 above it.", "The remaining notes are on the crystal's structure and ground state.", "r²SCAN puts Cu's and Ag's filled d levels too high, so such a compound's gap is typically 1 to 2 eV too narrow, and can close."], "caution": "Some of these results are doubtful; see the notes after them.", "structure": {"cell": {"a": 5.722, "b": 9.891, "c": 5.711, "beta": 109.68}, "sites": [["Na", "2a", 0, 0, 0], ["Na", "4g", 0, 0.336, 0], ["Na", "4h", 0, 0.1669, 0.5], ["Ag", "2d", 0, 0.5, 0.5], ["F", "4i", 0.2383, 0, 0.7608], ["F", "8j", 0.24, 0.1741, 0.2431]], "relaxed_in": "r²SCAN", "starting_structure": "a calculated one from the Alexandria database"}, "values": {"refractive_index_at_long_wavelengths": 1.42, "electronic_permittivity": 2.01, "refractive_index_at_589_nm": 1.42, "birefringence_at_long_wavelengths": 0.0, "birefringence_at_589_nm": 0.0, "abbe_number": 72, "onset_of_direct_absorption_at_1_per_μm_eV": 5.89, "onset_above_band_gap_eV": 1.12, "onset_of_direct_absorption_at_10_per_μm_eV": 7.73, "direct_absorption_at_589_nm_per_μm": 0, "efficiency_of_an_ideal_solar_cell_0.5_μm_thick_by_direct_absorption_percent": 0.0}, "ground_state": {"method": "r²SCAN", "program": "dft", "energy_above_hull_meV_per_atom": 14, "magnetic_order": "none"}, "notes_on_the_results": {"notes": ["Every transition is moved up by 1.49 eV, which makes the least direct gap 4.82 eV, as in HSE06. The band gap in HSE06 is 4.78 eV, and without phonons nothing is absorbed between the two.", "The transition across r²SCAN's least direct gap, at Γ, is forbidden or nearly so: its Kane energy 2|p|²/m is under 0.01 eV. The first transition at that point whose mean Kane energy is 1 eV or more lies 2.54 eV higher.", "Direct absorption that is under 1 per μm, but can still matter in a thick piece, begins at the least direct gap of 4.82 eV.", "Some polarisation reaches 1 per μm at 5.75 eV, but from 6.73 to 7.34 eV none does, and only at 7.36 eV do they all. The first polarisation lies at 26° from a and the last along b, 90° apart. In between, the strongest absorption falls back to 0.08 per μm, at 6.95 eV.", "Up to 12 eV, the mean ε₂, smoothed by 0.1 eV, has peaks of 1.5 at 9.4 eV and 1.3 at 11.4 eV.", "A weaker band lies below the main absorption, and the onset at 1 per μm may be either's."]}, "run_times": {"this_property": ["HSE06 single point with band energies (12 atoms, 36 k-points, bands at 3 k-points): 15 s on 16 vCPUs (Intel Xeon).", "r²SCAN single point with independent-particle optics (12 atoms, 5×5×5 k-mesh, 88 bands, k·p interpolation between the k-points): 27 s on 4 vCPUs (AMD EPYC).", "r²SCAN single point with independent-particle optics (12 atoms, 5×5×5 k-mesh, 1 k-point for the optics, 19 empty bands): 8 s on 4 vCPUs (AMD EPYC).", "Together these used 6.3 vCPU-minutes."]}}